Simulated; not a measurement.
{"series": "Al0.67Sc0.33N with n Ti on cation sites and n C on anion sites, in a cell of 48 formula units, stress-free", "what_changes": "the number n", "about": "These values are gathered from the members' own records, and the series may have further members that aren't given here. A pair of members is compared in the methods that have both. The methods disagree on it if two put it in opposite orders, each by more than any stated margin, and it's otherwise too close to tell if one is within that margin. Signs are counted likewise. A percentage is null where the mean size is within the margin. Agreement between methods doesn't show that they're right.", "quantities": [{"quantity": "the rock salt phase's energy over the wurtzite phase's, in meV per formula unit", "methods_and_checks": ["DFT, from structures that the learned potential PET-MAD proposed. Each semilocal functional has its own relaxations, and any other method is a single point on those of r²SCAN+rVV10. Rock salt's cations are always quasi-random. The nearest checks against measurements follow, for r²SCAN+rVV10. The dopant's share past which rock salt is lower than wurtzite, against where it first appears in films: 33% off on 4 values (mark 25%). This missed our marks. It's 49% against 35 to 40% in AlScN, 37% against 58% in ZnMgO, and 19% against 30% in AlCrN."], "members": [{"member": "n = 0 (Al32Sc16N48)", "r²SCAN+rVV10": 101.9, "r²SCAN": 147.4, "PBEsol": 26.4, "LDA": 3.3, "HSE06": 109.0}, {"member": "n = 1 (Al31Sc16TiCN47)", "r²SCAN+rVV10": 93.3, "r²SCAN": 138.8, "PBEsol": 18.3, "LDA": -4.7, "HSE06": 101.6}, {"member": "n = 2 (Al30Sc16Ti2C2N46)", "r²SCAN+rVV10": 92.7, "r²SCAN": 138.0, "PBEsol": 17.6, "LDA": -5.1, "HSE06": 101.3}, {"member": "n = 4 (Al28Sc16Ti4C4N44)", "note": "Its own record lists a doubt. In the r²SCAN+rVV10 relaxation's own k-point and electronic state, the rock salt phase lies at 62.3 meV per formula unit, and not 64.4.", "r²SCAN+rVV10": 64.4, "r²SCAN": 109.8, "PBEsol": -10.1, "LDA": -33.4, "HSE06": 74.9}], "agreement": {"margin": 2.0, "all methods": {"on_each_member's_sign": {"agree": 1, "disagree": 3}, "on_each_pair's_order": {"agree": 5, "disagree": 0, "too_close_to_tell": 1}}, "r²SCAN against r²SCAN+rVV10": {"on_each_member's_sign": {"agree": 4, "disagree": 0}, "on_each_pair's_order": {"agree": 5, "disagree": 0, "too_close_to_tell": 1}, "mean_difference": 45.4, "mean_absolute_difference_as_percent_of_the_mean_size": 51.6, "mean_absolute_difference_in_changes_between_members_as_percent_of_their_mean_size": 0.6}, "PBEsol against r²SCAN+rVV10": {"on_each_member's_sign": {"agree": 3, "disagree": 1}, "on_each_pair's_order": {"agree": 5, "disagree": 0, "too_close_to_tell": 1}, "mean_difference": -75.0, "mean_absolute_difference_as_percent_of_the_mean_size": 85.2, "mean_absolute_difference_in_changes_between_members_as_percent_of_their_mean_size": 2.7}, "LDA against r²SCAN+rVV10": {"on_each_member's_sign": {"agree": 1, "disagree": 3}, "on_each_pair's_order": {"agree": 5, "disagree": 0, "too_close_to_tell": 1}, "mean_difference": -98.1, "mean_absolute_difference_as_percent_of_the_mean_size": 111.3, "mean_absolute_difference_in_changes_between_members_as_percent_of_their_mean_size": 2.3}, "HSE06 against r²SCAN+rVV10": {"on_each_member's_sign": {"agree": 4, "disagree": 0}, "on_each_pair's_order": {"agree": 5, "disagree": 0, "too_close_to_tell": 1}, "mean_difference": 8.62, "mean_absolute_difference_as_percent_of_the_mean_size": 9.8, "mean_absolute_difference_in_changes_between_members_as_percent_of_their_mean_size": 9.3}}}, {"quantity": "the wurtzite phase's gap, in eV", "methods_and_checks": ["DFT, from structures that the learned potential PET-MAD proposed. Each semilocal functional has its own relaxations, and any other method is a single point on those of r²SCAN+rVV10. The gap counts a defect's level. The nearest checks against measurements follow. The HSE06 gap, against AlScN, AlBN, AlYN and ZnMgO films: 12% off on 13 values (mark 10%); the changes are 39% off; 7 of 8 go the right way. This missed our marks."], "members": [{"member": "n = 0 (Al32Sc16N48)", "r²SCAN+rVV10": 3.7, "r²SCAN": 3.75, "PBEsol": 3.19, "LDA": 3.14, "HSE06": 4.58}, {"member": "n = 1 (Al31Sc16TiCN47)", "r²SCAN+rVV10": 3.14, "r²SCAN": 3.16, "PBEsol": 2.75, "LDA": 2.71, "HSE06": 3.92}, {"member": "n = 2 (Al30Sc16Ti2C2N46)", "r²SCAN+rVV10": 3.06, "r²SCAN": 3.08, "PBEsol": 2.66, "LDA": 2.61, "HSE06": 3.84}, {"member": "n = 4 (Al28Sc16Ti4C4N44)", "r²SCAN+rVV10": 2.63, "r²SCAN": 2.63, "PBEsol": 2.32, "LDA": 2.26, "HSE06": 3.38}], "agreement": {"margin": 0.03, "all methods": {"on_each_member's_sign": {"agree": 4, "disagree": 0}, "on_each_pair's_order": {"agree": 6, "disagree": 0}}, "r²SCAN against r²SCAN+rVV10": {"on_each_member's_sign": {"agree": 4, "disagree": 0}, "on_each_pair's_order": {"agree": 6, "disagree": 0}, "mean_difference": 0.0225, "mean_absolute_difference_as_percent_of_the_mean_size": 0.7, "mean_absolute_difference_in_changes_between_members_as_percent_of_their_mean_size": 4.6}, "PBEsol against r²SCAN+rVV10": {"on_each_member's_sign": {"agree": 4, "disagree": 0}, "on_each_pair's_order": {"agree": 6, "disagree": 0}, "mean_difference": -0.403, "mean_absolute_difference_as_percent_of_the_mean_size": 12.8, "mean_absolute_difference_in_changes_between_members_as_percent_of_their_mean_size": 18.5}, "LDA against r²SCAN+rVV10": {"on_each_member's_sign": {"agree": 4, "disagree": 0}, "on_each_pair's_order": {"agree": 6, "disagree": 0}, "mean_difference": -0.453, "mean_absolute_difference_as_percent_of_the_mean_size": 14.4, "mean_absolute_difference_in_changes_between_members_as_percent_of_their_mean_size": 17.9}, "HSE06 against r²SCAN+rVV10": {"on_each_member's_sign": {"agree": 4, "disagree": 0}, "on_each_pair's_order": {"agree": 6, "disagree": 0}, "mean_difference": 0.797, "mean_absolute_difference_as_percent_of_the_mean_size": 25.5, "mean_absolute_difference_in_changes_between_members_as_percent_of_their_mean_size": 11.9}}}, {"quantity": "the barrier to uniform reversal by the layered hexagonal structure, in meV per formula unit", "methods_and_checks": ["DFT, from structures that the learned potential PET-MAD proposed. Each semilocal functional has its own relaxations, and any other method is a single point on those of r²SCAN+rVV10. A barrier is its top over the starting state, so it leaves out the larger climb from any lower structure on the way. Barriers have no measured values. The nearest checks against measurements follow, for r²SCAN+rVV10. The steepest slope of a uniform reversal's energy against its polarisation, in stress-free cells, against alloy films' coercive fields: 4.0 times as large on 9 values (mark 50%). This missed our marks. In clamped AlScN it's 6 times. Films switch by nuclei and moving walls. That slope's relative changes, against those of coercive fields: the changes are 39% off; 12 of 14 go the right way. This met our marks."], "members": [{"member": "n = 0 (Al32Sc16N48)", "r²SCAN+rVV10": 81.8, "r²SCAN": 91.2, "PBEsol": 52.7, "LDA": 46.0, "HSE06": 80.3}, {"member": "n = 1 (Al31Sc16TiCN47)", "r²SCAN+rVV10": 75.8, "r²SCAN": 85.1, "PBEsol": 46.8, "LDA": 39.9, "HSE06": 74.9}, {"member": "n = 2 (Al30Sc16Ti2C2N46)", "r²SCAN+rVV10": 71.9, "r²SCAN": 81.1, "PBEsol": 42.8, "LDA": 35.8, "HSE06": 71.0}, {"member": "n = 4 (Al28Sc16Ti4C4N44)", "r²SCAN+rVV10": 64.0, "r²SCAN": 73.1, "PBEsol": 35.6, "LDA": 27.0, "HSE06": 63.7}], "agreement": {"margin": 2.0, "all methods": {"on_each_member's_sign": {"agree": 4, "disagree": 0}, "on_each_pair's_order": {"agree": 6, "disagree": 0}}, "r²SCAN against r²SCAN+rVV10": {"on_each_member's_sign": {"agree": 4, "disagree": 0}, "on_each_pair's_order": {"agree": 6, "disagree": 0}, "mean_difference": 9.25, "mean_absolute_difference_as_percent_of_the_mean_size": 12.6, "mean_absolute_difference_in_changes_between_members_as_percent_of_their_mean_size": 1.7}, "PBEsol against r²SCAN+rVV10": {"on_each_member's_sign": {"agree": 4, "disagree": 0}, "on_each_pair's_order": {"agree": 6, "disagree": 0}, "mean_difference": -28.9, "mean_absolute_difference_as_percent_of_the_mean_size": 39.4, "mean_absolute_difference_in_changes_between_members_as_percent_of_their_mean_size": 3.8}, "LDA against r²SCAN+rVV10": {"on_each_member's_sign": {"agree": 4, "disagree": 0}, "on_each_pair's_order": {"agree": 6, "disagree": 0}, "mean_difference": -36.2, "mean_absolute_difference_as_percent_of_the_mean_size": 49.3, "mean_absolute_difference_in_changes_between_members_as_percent_of_their_mean_size": 6.6}, "HSE06 against r²SCAN+rVV10": {"on_each_member's_sign": {"agree": 4, "disagree": 0}, "on_each_pair's_order": {"agree": 6, "disagree": 0}, "mean_difference": -0.9, "mean_absolute_difference_as_percent_of_the_mean_size": 1.2, "mean_absolute_difference_in_changes_between_members_as_percent_of_their_mean_size": 6.3}}}, {"quantity": "the barrier on the lowest free path found, in meV per formula unit", "methods_and_checks": ["DFT, from structures that the learned potential PET-MAD proposed. Each semilocal functional has its own relaxations, and any other method is a single point on those of r²SCAN+rVV10. A barrier is its top over the starting state, so it leaves out the larger climb from any lower structure on the way. On a free path the rows of atoms needn't reverse in step, so its barrier depends on the cell's size. The main method is r²SCAN+rVV10. The other methods have only the saddle that is highest in the main one. Barriers have no measured values. The nearest checks against measurements follow, for r²SCAN+rVV10. The steepest slope of a uniform reversal's energy against its polarisation, in stress-free cells, against alloy films' coercive fields: 4.0 times as large on 9 values (mark 50%). This missed our marks. In clamped AlScN it's 6 times. Films switch by nuclei and moving walls. That slope's relative changes, against those of coercive fields: the changes are 39% off; 12 of 14 go the right way. This met our marks."], "members": [{"member": "n = 0 (Al32Sc16N48)", "r²SCAN+rVV10": 60.0, "r²SCAN": 58.1, "PBEsol": 56.9, "HSE06": 56.9}, {"member": "n = 1 (Al31Sc16TiCN47)", "note": "Its own record lists a doubt. In LDA no saddle was found near the free path's top, so it has no value there.", "r²SCAN+rVV10": 60.1, "r²SCAN": 57.7, "HSE06": 56.1}, {"member": "n = 2 (Al30Sc16Ti2C2N46)", "r²SCAN+rVV10": 67.7, "r²SCAN": 77.8, "PBEsol": 36.4, "LDA": 29.6, "HSE06": 66.9}, {"member": "n = 4 (Al28Sc16Ti4C4N44)", "note": "Its own record lists a doubt. In LDA no saddle was found near the free path's top, so it has no value there.", "r²SCAN+rVV10": 57.6, "r²SCAN": 66.4, "PBEsol": 26.1, "HSE06": 57.1}]}, {"quantity": "the polarisation that reverses by the layered hexagonal structure, in μC/cm²", "methods_and_checks": ["DFT, from structures that the learned potential PET-MAD proposed. Each semilocal functional has its own relaxations, and any other method is a single point on those of r²SCAN+rVV10. The nearest checks against measurements follow, for r²SCAN+rVV10. The polarisation, against the remanent one of AlScN, AlBN, AlYN, AlGdN, GaScN and ZnMgO films: 7% off on 15 values (mark 10%); the changes are 37% off; 6 of 6 go the right way. This met our marks."], "members": [{"member": "n = 0 (Al32Sc16N48)", "r²SCAN+rVV10": 110.5, "r²SCAN": 111.3, "PBEsol": 108.4, "LDA": 108.6}, {"member": "n = 1 (Al31Sc16TiCN47)", "r²SCAN+rVV10": 108.1, "r²SCAN": 109.2, "PBEsol": 105.6, "LDA": 105.5}, {"member": "n = 2 (Al30Sc16Ti2C2N46)", "r²SCAN+rVV10": 105.3, "r²SCAN": 106.6, "PBEsol": 102.3, "LDA": 101.6}, {"member": "n = 4 (Al28Sc16Ti4C4N44)", "r²SCAN+rVV10": 100.7, "r²SCAN": 102.5, "PBEsol": 94.5, "LDA": 90.0}], "agreement": {"margin": 0.3, "all methods": {"on_each_member's_sign": {"agree": 4, "disagree": 0}, "on_each_pair's_order": {"agree": 6, "disagree": 0}}, "r²SCAN against r²SCAN+rVV10": {"on_each_member's_sign": {"agree": 4, "disagree": 0}, "on_each_pair's_order": {"agree": 6, "disagree": 0}, "mean_difference": 1.25, "mean_absolute_difference_as_percent_of_the_mean_size": 1.2, "mean_absolute_difference_in_changes_between_members_as_percent_of_their_mean_size": 9.9}, "PBEsol against r²SCAN+rVV10": {"on_each_member's_sign": {"agree": 4, "disagree": 0}, "on_each_pair's_order": {"agree": 6, "disagree": 0}, "mean_difference": -3.45, "mean_absolute_difference_as_percent_of_the_mean_size": 3.3, "mean_absolute_difference_in_changes_between_members_as_percent_of_their_mean_size": 39.8}, "LDA against r²SCAN+rVV10": {"on_each_member's_sign": {"agree": 4, "disagree": 0}, "on_each_pair's_order": {"agree": 6, "disagree": 0}, "mean_difference": -4.73, "mean_absolute_difference_as_percent_of_the_mean_size": 4.5, "mean_absolute_difference_in_changes_between_members_as_percent_of_their_mean_size": 85.4}}}]}